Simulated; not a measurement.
{"formula": "CaY3Ag4", "space_group": "P4/mmm", "property": "relaxed structure and formation energy", "method": {"name": "r²SCAN", "program": "dft", "known_error": "On alloys and other crystals with few anions or none in our tests, it missed measured formation enthalpies by 0.05 eV per atom and volumes by 1.5% on average. Its competing phases and elements may have used any of our builds. Put on one zero, their energies agreed within 0.13 meV per atom in nine of ten, but about one magnetic run in fifty ended in another state."}, "notes": ["A learned potential took the relaxation's first steps, and DFT finished it. No distortion of lower symmetry was looked for, except any that an order of spins or orbitals brings, so the crystal may be unstable against one.", "The hull is built from a list of measured and predicted phases of these elements, in the same method. Most of those were relaxed by a learned potential and then loosely by DFT, which in a few left the potential's cell as it was.", "In our tests the cohesive energies of 22 transition metals missed by 0.4 eV per atom on average, and a compound carries its elements' errors in proportion.", "The states at the Fermi level are averaged over about 0.1 eV.", "A label such as Y1 counts that element's sites, in the structure's order.", "The formation energy is relative to fcc Ca, hcp Y (ferromagnetic in r²SCAN, unlike the real metal; the moments lower that metal by about 40 meV per Y atom) and fcc Ag."], "caution": "Some of these results are doubtful; see the notes after them.", "structure": {"cell": {"a": 3.633, "c": 14.639}, "sites": [["Ca", "1a", 0, 0, 0], ["Y", "1b", 0, 0, 0.5], ["Y", "2g", 0, 0, 0.2525], ["Ag", "2h", 0.5, 0.5, 0.1355], ["Ag", "2h", 0.5, 0.5, 0.3761]], "relaxed_in": "r²SCAN", "before_relaxation": {"source": "a guess, made by putting other elements into another crystal's structure, and relaxing or resizing it with learned potentials", "space_group": "P4/mmm", "cell": {"a": 3.645, "c": 14.621}, "sites": [["Ca", "1a", 0, 0, 0], ["Y", "1b", 0, 0, 0.5], ["Y", "2g", 0, 0, 0.2521], ["Ag", "2h", 0.5, 0.5, 0.1358], ["Ag", "2h", 0.5, 0.5, 0.3764]]}}, "values": {"formation_energy_eV_per_atom": -0.312, "energy_above_hull_meV_per_atom": 7, "cohesive_energy_eV_per_atom": 3.55, "band_gap_eV": 0.0, "states_at_fermi_level_per_eV_per_atom": 0.6, "unenhanced_sommerfeld_coefficient_mJ_per_K2_per_mol_of_atoms": 1.41, "density_g_per_cm3": 6.35, "volume_Å3_per_atom": 24.15, "magnetic_order": "none", "dimensions_of_bonding": 3, "is_polar": false, "nearest_neighbours_Å": {"Y–Ag": 3.09, "Ca–Ag": 3.25}, "neighbours": {"Ca": "8 Ag at 3.25 Å, 4 Ca at 3.63 Å and 2 Y at 3.70 Å", "Y1": "8 Ag at 3.14 Å and 6 Y (2 at 3.62 and 4 at 3.63 Å)", "Y2": "8 Ag (4 at 3.09 and 4 at 3.14 Å), 5 Y (1 at 3.62 and 4 at 3.63 Å) and 1 Ca at 3.70 Å", "Ag1": "4 Y at 3.09 Å, 4 Ca at 3.25 Å and 5 Ag (1 at 3.52 and 4 at 3.63 Å)", "Ag2": "8 Y at 3.14 Å and 6 Ag (1 at 3.52 and 5 at 3.63 Å)"}, "lowest_mixture_of_other_formulas": [{"formula": "YAg", "space_group": "Pm-3m", "share_of_atoms": 0.75, "formation_energy_eV_per_atom": -0.323, "structure_is_from": "the Materials Project"}, {"formula": "CaAg", "space_group": "Cmcm", "share_of_atoms": 0.25, "formation_energy_eV_per_atom": -0.306, "structure_is_from": "the Materials Project"}], "energy_above_that_mixture_meV_per_atom": 7}, "notes_on_the_results": {"notes": ["Learned potentials relaxed some other structures of this formula and put them higher, and DFT didn't calculate them, so one may still be lower.", "The relaxed crystal is itself among the listed phases, one built by analogy with a form of Y₃ScAg₄.", "No lower state came from starting with parallel or opposed spins."]}, "run_times": {"relaxation_and_ground_state": ["The learned potential PET-MAD, first guess at the structure, which DFT may not use (8 atoms): 16 s on 4 vCPUs (AMD EPYC).", "r²SCAN single point, 12 runs: from 6 s (8 atoms, 200 k-points, light settings) to 27 s (16 atoms, 100 k-points, spin-polarised, light settings) on 4 vCPUs (AMD EPYC), summing to 2.7 min.", "r²SCAN single point (16 atoms, 128 k-points, spin-polarised, light settings): 16 s on 16 vCPUs (AMD EPYC).", "r²SCAN relaxation (8 atoms, 196 k-points, 4 steps): 17 s on 4 vCPUs (AMD EPYC).", "r²SCAN single point with band energies (8 atoms, 256 k-points, bands at 130 k-points): 11 s on 16 vCPUs (AMD EPYC).", "Together these used 20 vCPU-minutes."]}}